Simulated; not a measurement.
{"formula": "Mg6AgAu3", "space_group": "P2_1/m", "property": "plasma frequency and Fermi velocity", "method": {"name": "r²SCAN", "program": "The DFT code and BoltzTraP2 26.3.1", "known_error": "In our tests on 28 metals, its plasma frequencies missed the measured ones by 13% in the median and were mostly too high, most of all in the magnets Fe and FeSn, at 1.7 and 2.6 times the measured."}, "notes": ["BoltzTraP2 interpolated the bands from 3219 irreducible k-points. The sums over the Fermi surface are at 300 K, without spin–orbit coupling. The plasma frequency is Drude's, unscreened. All electrons are taken to have one mean free path λ, which isn't calculated. Correlations that make electrons heavier are left out."], "values": {"plasma_frequency_eV": 6.26, "rms_fermi_velocity_1e5_m_per_s": 9.99, "resistivity_times_mean_free_path_1e-16_ohm_m2": 13.2, "lowest_plasma_frequency_eV": 5.83, "highest_plasma_frequency_eV": 6.85, "resistivity_times_mean_free_path_along_best_axis_1e-16_ohm_m2": 11.1, "resistivity_times_mean_free_path_along_worst_axis_1e-16_ohm_m2": 14.8}, "structure": {"cell": {"a": 8.07, "b": 4.716, "c": 10.084, "beta": 107.66}, "sites": [["Mg", "2e", 0.0361, 0.25, 0.4141], ["Mg", "2e", 0.2431, 0.25, 0.9952], ["Mg", "2e", 0.3528, 0.25, 0.3135], ["Mg", "2e", 0.4159, 0.25, 0.6141], ["Mg", "2e", 0.6682, 0.25, 0.203], ["Mg", "2e", 0.8538, 0.25, 0.8209], ["Ag", "2e", 0.5473, 0.25, 0.9043], ["Au", "2e", 0.1291, 0.25, 0.7074], ["Au", "2e", 0.7205, 0.25, 0.5249], ["Au", "2e", 0.9716, 0.25, 0.1204]], "relaxed_in": "r²SCAN", "starting_structure": "a calculated one from the Alexandria database"}, "ground_state": {"method": "r²SCAN", "program": "dft", "energy_above_hull_meV_per_atom": 44, "magnetic_order": "none"}, "notes_on_the_results": {"notes": ["The plasma frequency is 6.85 eV along b, 6.05 at 3° from the normal to the ab plane and 5.83 at 3° from a, with a root mean square of 6.26. On their own k-mesh, these sums have 0.27 states per eV and atom at the Fermi level.", "The resistivity times λ is 11.1 × 10⁻¹⁶ Ω m² along b, 14.2 at 14° from the normal to the ab plane and 14.8 at 14° from a, with a harmonic mean of 13.2."]}, "run_times": {"this_property": ["r²SCAN single point with band energies, 14 runs (20 atoms, 120 k-points): from 18 s (bands at 63 k-points) to 2.1 min (bands at 413 k-points) on 16 vCPUs, summing to 15 min.", "BoltzTraP2, band interpolation and Boltzmann transport, 4 runs (20 atoms, 9 bands): from 8 s (63 irreducible k-points) to 19 s (1,163 irreducible k-points) on 4 vCPUs (AMD EPYC), summing to 49 s.", "BoltzTraP2, band interpolation and Boltzmann transport (20 atoms, 9 bands, 3,219 irreducible k-points): 29 s on 32 vCPUs (AMD EPYC).", "Together these used 4.2 vCPU-hours."]}}